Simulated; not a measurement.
{"formula": "Ba2MgMoO6", "space_group": "Fm-3m", "property": "point defect", "of": {"defect": "Al on Mg's site"}, "method": {"name": "HSE06 supercell at one k-point, with the atoms held where r²SCAN left them after a search in PBEsol, and corrected for its size", "program": "VASP 6.6.1, with our DFT code for the band gap and the permittivities, and pydefect 0.10.1 for the correction"}, "notes": ["Charges from +1 to −1 were calculated, in a supercell of 60 atoms whose images lie 9.9 Å apart. There, at one mean-value k-point, away from Γ, VASP relaxed nine defect structures with PBEsol, and then, with r²SCAN, the best at each charge that the defect held. A relaxation stops, often at its first step in the second functional, once it is predicted to gain under 4 meV more in the first or 8 meV in the second, and that gain is counted. One that runs out of steps may have up to 50 meV left. The size correction (after Kumagai and Oba) uses a static permittivity of 23.", "Only the nearest neighbours are listed, so longer bonds may be left out.", "In such a compound of Mo, HSE06's gap may be too wide as well as too narrow, and the levels' depths err with it.", "The remaining notes are on the crystal's structure and ground state.", "The gap in r²SCAN is typically 20 to 30% too narrow, by our tests."], "caution": "Some of these results are doubtful; see the notes after them.", "values": {"host_band_gap_eV": 3.46, "stable_charges": null, "transition_levels": [{"charges": "+1/0", "above_valence_band_eV": null, "below_conduction_band_eV": null}]}, "structure": {"cell": {"a": 8.098}, "sites": [["Ba", "8c", 0.25, 0.25, 0.25], ["Mg", "4a", 0, 0, 0], ["Mo", "4b", 0.5, 0.5, 0.5], ["O", "24e", 0.2618, 0, 0]], "relaxed_in": "r²SCAN", "starting_structure": "a calculated one from the Materials Cloud three-dimensional crystals database, as copied in the data set Massive Atomic Diversity"}, "ground_state": {"method": "r²SCAN", "program": "our DFT code", "energy_above_hull_meV_per_atom": 0, "magnetic_order": "none"}, "notes_on_the_results": {"notes": ["VASP then ran HSE06 on two of the defect's structures and on the perfect cell, with the atoms held. Those are the states that were stable in r²SCAN or might become so, and the hybrid hasn't tested any other charge. The valence-band top is the perfect cell's highest level, moved by r²SCAN's step from its k-point to the true top, and the gap of 3.5 eV is HSE06's by our DFT code.", "The study in r²SCAN has these doubts. An electron traps itself beside it by 0.41 eV, and in the perfect crystal by 0.27 eV, so the defect hardly binds it, and the energy and levels at a charge of 0 aren't counted. The hybrid ran only on its structures, so a level beside a charge of 0 isn't settled here either.", "As the Fermi level rises through the gap, the defect's charge seems to go from +1 to 0. (+1/0) isn't settled: at a charge of 0, the study in r²SCAN, with self-interaction taken out, traps its electron, and the hybrid binds it less than that study does, and by under 0.6 eV if at all, on a structure from that study. It isn't known whether the defect can turn negative.", "Counting from the valence-band top, the study from r²SCAN's energies, in the same gap, has (+1/0) at 3.04 eV. That study's energy at a charge of 0 isn't plain r²SCAN's, whose self-interaction tends to spread a carrier. The trapped electron's energy is taken from its orbital, as calculated in the same structure without that carrier. Not all of that study's levels are settled.", "At a charge of +1, it has 6 O at 2.01 Å, where Mg had 6 O at 2.12 Å.", "With self-interaction taken out, the study in r²SCAN traps an electron 0.42 eV from the conduction-band bottom, at a charge of 0. Methods can differ by half an eV or more on such a carrier, even on one structure.", "At a charge of −1 the extra electrons spread widely from each of the search's usual starting structures that settled in PBEsol, whose conduction band lies too low. So three distorted starting structures were relaxed again at a k-point where that band lies 0.06 eV higher. None gave a settled structure with those electrons localised in the gap. A DX centre isn't ruled out.", "These further numbers aren't settled. A state at a charge of 0 isn't counted, since a carrier is bound less than in r²SCAN with its self-interaction taken out. If it is counted, then by HSE06's own states, at +1 and 0, (+1/0) lies 0.22 eV below the conduction-band bottom.", "No starting structure put a second electron into the first one's distortion, so a state with two may lie lower than any here, which would deepen its level or add one."], "on_the_method": {"known_error": "Twenty donors' levels were 0.13 eV from measured ones on average, but the eight deeper than 0.1 eV were 0.3 off and the worst 1.2."}}, "run_times": {"this_property": ["Our DFT code, r²SCAN single point (10 atoms, 4×4×4 k-mesh): 5 s on 4 vCPUs (AMD EPYC).", "Our DFT code, HSE06 single point (10 atoms, 4×4×4 k-mesh): 8 s on 16 vCPUs (AMD EPYC).", "Our DFT code, r²SCAN single point with band energies (10 atoms, 5×5×5 k-mesh, bands at 4 k-points): 6 s on 4 vCPUs (Intel Xeon).", "Our DFT code, r²SCAN DFPT Γ-point phonons, permittivity and Born charges with their ground state (10 atoms, 5×5×5 k-mesh, further k-points of its own for the field's response): 22 s on 16 vCPUs (Intel Xeon).", "pydefect, finite-size charge corrections, 14 runs: 2 to 3 s each on 4 vCPUs, summing to 31 s.", "Its runs, timed or not, include those on the perfect crystal, and the semilocal search for the defect's structures."]}}